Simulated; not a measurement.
{"formula": "Na3Ce2HfS6", "space_group": "C2/m", "property": "relaxed structure and formation energy", "method": {"name": "r²SCAN", "program": "dft", "known_error": "On compounds other than oxides and halides in our tests, it missed measured formation enthalpies by 0.06 eV per atom and volumes by 1.6% on average. Its competing phases and elements may have used any of our builds. Put on one zero, their energies agreed within 0.13 meV per atom in nine of ten, but about one magnetic run in fifty ended in another state."}, "notes": ["A learned potential took the relaxation's first steps, and DFT finished it. No distortion of lower symmetry was looked for, except any that an order of spins or orbitals brings, so the crystal may be unstable against one.", "The values with spin–orbit coupling rest on a further run, with no atom moved and the spins started along c. All the others leave it out.", "The hull is built from a list of measured and predicted phases of these elements, in the same method. Most of those were relaxed by a learned potential and then loosely by DFT, which in a few left the potential's cell as it was.", "In our tests the cohesive energies of 22 transition metals missed by 0.4 eV per atom on average, and a compound carries its elements' errors in proportion.", "The states at the Fermi level are averaged over about 0.1 eV.", "A label such as Na1 counts that element's sites, in the structure's order.", "The formation energy is relative to bcc Na, fcc Ce, hcp Hf and orthorhombic S₈.", "Our list of phases has no other structure of this formula, so none was compared.", "r²SCAN leaves the 4f electron of trivalent Ce at the Fermi level, which can make an insulator a metal. A partly filled 4f shell has several states in r²SCAN, and a calculation can end in one that is up to 0.1 eV per atom above the lowest.", "r²SCAN can give a metal moments that are too large, or that the real one lacks, and can choose the wrong order.", "The moment on Ce is the spin alone, without the orbital moment, which opposes the spin and is usually larger."], "caution": "Some of these results are doubtful; see the notes after them.", "values": {"formation_energy_eV_per_atom": -1.917, "energy_above_hull_meV_per_atom": 50, "cohesive_energy_eV_per_atom": 4.86, "band_gap_eV": 0.0, "states_at_fermi_level_per_eV_per_atom": 0.45, "unenhanced_sommerfeld_coefficient_mJ_per_K2_per_mol_of_atoms": 1.06, "density_g_per_cm3": 4.33, "volume_Å3_per_atom": 23.0, "magnetic_order": "antiferromagnetic", "kind_of_order_is_decided_in_this_method": false, "net_moment_μB_per_formula_unit": 0.0, "formation_energy_with_spin_orbit_eV_per_atom": -1.914, "band_gap_with_spin_orbit_eV": 0.0, "states_at_fermi_level_with_spin_orbit_per_eV_per_atom": 0.45, "dimensions_of_bonding": 3, "is_polar": false, "nearest_neighbours_Å": {"Hf–S": 2.6, "Na–S": 2.84, "Ce–S": 2.85}, "neighbours": {"Na1": "6 S (4 at 2.84 and 2 at 3.10 Å) [NaS₆ octahedron, angles 80 to 100°]", "Na2": "6 S (2 at 2.85, 2 at 2.86 and 2 at 3.06 Å) [NaS₆ octahedron, angles 80 to 95°]", "Ce": "6 S (2 at 2.85 and 4 at 2.86 Å) [CeS₆ octahedron, angles 81 to 94°]", "Hf": "6 S (2 at 2.60 and 4 at 2.62 Å) [HfS₆ octahedron]", "S1": "1 Hf at 2.60 Å, 2 Ce at 2.85 Å and 3 Na (2 at 2.86 and 1 at 3.10 Å)", "S2": "1 Hf at 2.62 Å, 3 Na (1 at 2.84, 1 at 2.85 and 1 at 3.06 Å) and 2 Ce at 2.86 Å"}, "shortest_distances_of_other_pairs_Å": {"Na–Na": 3.99, "Ce–Ce": 3.99, "Ce–Hf": 4.0}, "lowest_mixture_of_other_formulas": [{"formula": "NaCeS2", "space_group": "R-3m", "share_of_atoms": 0.667, "formation_energy_eV_per_atom": -2.094, "structure_is_from": "the Materials Project"}, {"formula": "Na2HfS3", "space_group": "C2/m", "share_of_atoms": 0.25, "formation_energy_eV_per_atom": -1.72, "structure_is_by_analogy": true}, {"formula": "HfS", "space_group": "P-6m2", "share_of_atoms": 0.083, "formation_energy_eV_per_atom": -1.689, "structure_is_from": "the Materials Project"}], "energy_above_that_mixture_meV_per_atom": 50}, "structure": {"cell": {"a": 6.924, "b": 11.996, "c": 7.043, "beta": 109.31}, "sites": [["Na", "2a", 0, 0, 0], ["Na", "4g", 0, 0.3327, 0], ["Ce", "4h", 0, 0.167, 0.5], ["Hf", "2d", 0, 0.5, 0.5], ["S", "4i", 0.2712, 0, 0.7278], ["S", "8j", 0.2306, 0.3474, 0.732]], "relaxed_in": "r²SCAN", "before_relaxation": {"source": "a calculated one from the Alexandria database", "space_group": "C2/m", "cell": {"a": 6.872, "b": 11.907, "c": 7.103, "beta": 108.97}, "sites": [["Na", "2a", 0, 0, 0], ["Na", "4g", 0, 0.333, 0], ["Ce", "4h", 0, 0.1669, 0.5], ["Hf", "2d", 0, 0.5, 0.5], ["S", "4i", 0.2669, 0, 0.726], ["S", "8j", 0.2313, 0.3455, 0.7294]]}}, "notes_on_the_results": {"notes": ["Through its 6 S, each Na shares edges with 6 Na, 4 Ce and 2 Hf, and corners with 4 Ce and 2 Hf. Through its 6 S, Ce shares edges with 6 Na, 3 Ce and 3 Hf, and corners with 6 Na. Through its 6 S, Hf shares edges with 6 Na and 6 Ce, and corners with 6 Na.", "The magnetic order is undecided, since the states that were compared may fill their orbitals differently."]}, "run_times": {"relaxation_and_ground_state": ["The learned potential PET-MAD, first guess at the structure, which DFT may not use (12 atoms): 10 s on 4 vCPUs (AMD EPYC).", "r²SCAN single point (12 atoms, 36 k-points, spin-polarised): 2.0 min on 4 vCPUs (Intel Xeon).", "r²SCAN single point, 15 runs (spin-polarised): from 19 s (24 atoms, 60 k-points, light settings) to 4.7 min (12 atoms, 288 k-points) on 16 vCPUs, summing to 26 min.", "r²SCAN single point (48 atoms, 48 k-points, spin-polarised, light settings): 34 min on 32 vCPUs (Intel Xeon).", "r²SCAN relaxation, 2 runs (12 atoms, spin-polarised): 4.2 min (160 k-points, 7 steps) and 4.3 min (288 k-points, 5 steps) on 16 vCPUs (AMD EPYC).", "r²SCAN single point (12 atoms, 5×5×5 k-mesh, light settings): 15 s on 4 vCPUs (Intel Xeon).", "r²SCAN single point, 6 runs (24 atoms, spin-polarised): from 46 s (72 k-points, light settings) to 89 s (144 k-points) on 16 vCPUs, summing to 6.3 min.", "r²SCAN single point, with its SCF unconverged (48 atoms, 48 k-points, spin-polarised, light settings): 7.3 min on 16 vCPUs (AMD EPYC).", "r²SCAN relaxation, 2 runs (24 atoms, spin-polarised): 49 s (72 k-points, 4 steps) and 4.9 min (80 k-points, 5 steps) on 16 vCPUs.", "r²SCAN single point with band energies (24 atoms, 144 k-points, bands at 226 k-points, spin-polarised): 3.6 min on 16 vCPUs (Intel Xeon).", "r²SCAN single point with density of states (24 atoms, 60 k-points, 480-point k-mesh for the density of states, spin-polarised): 40 s on 16 vCPUs (AMD EPYC).", "r²SCAN+SOC single point with density of states (24 atoms, 60 k-points, 480-point k-mesh for the density of states): 3.3 min on 16 vCPUs (AMD EPYC).", "Together these used 35 vCPU-hours."]}}